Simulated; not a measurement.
{"formula": "C3H4CuN3S", "space_group": "P2_1/c", "property": "one free layer's structure and bands, and the energy to peel it off the crystal", "method": {"name": "r²SCAN+rVV10, with HSE06 for the gap that is marked so", "program": "dft", "known_error": "In our tests its exfoliation energies lay within the wide scatter of measurements for three crystals and 35% under the one measurement for a fourth, the gaps of 11 monolayers were on average a fifth narrower than tunnelling spectra give on a substrate (which itself narrows them), and the ionisation energies of three dichalcogenides were within 0.15 eV of the usual values on a substrate, so that with the narrow gaps their affinities came out 0.4 to 0.6 eV too large, while wide-gap BN's ionisation energy was 1.5 eV too small. Those tests were all without HSE06."}, "notes": ["The layer's values leave out spin–orbit coupling.", "The shortest contact between the crystal's layers is H–H.", "The layer was relaxed with about 14 Å of vacuum between its images, keeping its symmetry, and wasn't tested for distortions or unstable vibrations. Its cell is converged to about 0.3% by its stress, with any steps made between relaxations in fixed cells.", "The space group and the ground state are the bulk crystal's, as are the sizes of the errors in the later notes, though their warnings about the method hold for the layer too.", "The remaining notes are on the crystal's structure and ground state.", "r²SCAN+rVV10 puts Cu's and Ag's filled d levels too high, so such a compound's gap is typically 0.6 to 1.1 eV too narrow, and can close."], "caution": "Some of these results are doubtful; see the notes after them.", "structure": {"free_layer": {"layer_group_in_its_standard_setting": "p2_1/b11", "cell": {"a": 4.905, "b": 11.948, "gamma": 90.0}, "columns": ["element", "x", "y", "height_Å"], "atoms": [["Cu", 0.0019, 0.8395, -0.066], ["Cu", 0.4981, 0.3395, -0.066], ["Cu", 0.5019, 0.6605, 0.066], ["Cu", 0.9981, 0.1605, 0.066], ["C", 0.2232, 0.0039, -3.402], ["C", 0.2768, 0.5039, -3.402], ["C", 0.6092, 0.9215, -2.093], ["C", 0.8908, 0.4215, -2.093], ["C", 0.5061, 0.0941, -1.588], ["C", 0.9939, 0.5941, -1.588], ["C", 0.0061, 0.4059, 1.588], ["C", 0.4939, 0.9059, 1.588], ["C", 0.1092, 0.5785, 2.093], ["C", 0.3908, 0.0785, 2.093], ["C", 0.7232, 0.4961, 3.402], ["C", 0.7768, 0.9961, 3.402], ["N", 0.0656, 0.5055, -2.393], ["N", 0.4344, 0.0055, -2.393], ["N", 0.7173, 0.4538, -1.18], ["N", 0.7827, 0.9538, -1.18], ["N", 0.7216, 0.0637, -0.864], ["N", 0.7784, 0.5637, -0.864], ["N", 0.2216, 0.4363, 0.864], ["N", 0.2784, 0.9363, 0.864], ["N", 0.2173, 0.0462, 1.18], ["N", 0.2827, 0.5462, 1.18], ["N", 0.5656, 0.9945, 2.393], ["N", 0.9344, 0.4945, 2.393], ["H", 0.1963, 0.5336, -4.357], ["H", 0.3036, 0.0336, -4.357], ["H", 0.1478, 0.9186, -3.5], ["H", 0.3522, 0.4186, -3.5], ["H", 0.0588, 0.0587, -3.082], ["H", 0.4412, 0.5587, -3.082], ["H", 0.6016, 0.8391, -2.531], ["H", 0.8984, 0.3391, -2.531], ["H", 0.1016, 0.6609, 2.531], ["H", 0.3984, 0.1609, 2.531], ["H", 0.5588, 0.4413, 3.082], ["H", 0.9412, 0.9413, 3.082], ["H", 0.6478, 0.5814, 3.5], ["H", 0.8522, 0.0814, 3.5], ["H", 0.6964, 0.9664, 4.357], ["H", 0.8036, 0.4664, 4.357], ["S", 0.1772, 0.7171, -1.517], ["S", 0.3228, 0.2171, -1.517], ["S", 0.6772, 0.7829, 1.517], ["S", 0.8228, 0.2829, 1.517]], "relaxed_in": "r²SCAN+rVV10"}, "bulk_crystal": {"cell": {"a": 8.563, "b": 5.004, "c": 12.03, "beta": 114.37}, "sites": [["Cu", "4e", 0.0071, -0.0006, 0.342], ["C", "4e", 0.1982, 0.0067, 0.1518], ["C", "4e", 0.2586, 0.1059, 0.9976], ["C", "4e", 0.4225, 0.7205, 0.1227], ["N", "4e", 0.1089, 0.2234, 0.0971], ["N", "4e", 0.1465, 0.218, 0.4983], ["N", "4e", 0.2966, 0.5678, 0.5912], ["H", "4e", 0.311, 0.0941, 0.9302], ["H", "4e", 0.3858, 0.5639, 0.1697], ["H", "4e", 0.424, 0.6402, 0.039], ["H", "4e", 0.4506, 0.2037, 0.8182], ["S", "4e", 0.1903, 0.6735, 0.772]], "relaxed_in": "r²SCAN+rVV10", "starting_structure": "a measured one from the Crystallography Open Database"}}, "values": {"exfoliation_energy_meV_per_Å2": 16.6, "exfoliation_energy_meV_per_atom": 21, "layer_band_gap_eV": 2.43, "layer_gap_is_direct": null, "layer_least_direct_gap_eV": 2.46, "layer_least_direct_gap_at": "Γ", "layer_band_gap_hse06_eV": 3.03, "layer_ionisation_energy_eV": 2.83, "layer_electron_affinity_eV": 0.4, "layer_magnetic_order": "none", "layer_thickness_between_outermost_nuclei_Å": 8.71, "layer_strain_when_freed_percent": {"least": -2.0, "greatest": -0.7}, "layer_spacing_in_the_crystal_Å": 7.8, "shortest_contact_between_layers_Å": 2.12}, "ground_state": {"method": "r²SCAN+rVV10", "program": "dft", "energy_above_hull_meV_per_atom": 212, "magnetic_order": "none"}, "notes_on_the_results": {"notes": ["The layer's gap comes out indirect, with its valence top at S and its conduction bottom at Γ, but by under 0.1 eV, too little for the method to settle.", "In HSE06, by the DFT code, at the same positions and without spin–orbit coupling, the layer's gap is 3.03 eV, indirect by 0.20 eV. The crystal's gap in HSE06 is 3.76 eV.", "The lowest empty level lies so near the vacuum's that it may be a diffuse state, which spreads out from the layer's faces. Its depth, and so the gap and the affinity, can depend much on the functional."]}, "run_times": {"this_property": ["r²SCAN+rVV10 single point, 13 runs (48 atoms): from 6 s to 12 s (both of those: 40 k-points) on 16 vCPUs (AMD EPYC), summing to 2.3 min.", "r²SCAN+rVV10 relaxation in a fixed cell, 8 runs (48 atoms): from 22 s (40 k-points, 8 steps) to 34 s (10 k-points, cell with vacuum, 6 steps) on 16 vCPUs (AMD EPYC), summing to 3.8 min.", "r²SCAN+rVV10 single point with band energies, 2 runs (48 atoms, 10 k-points, cell with vacuum): 23 s (bands at 22 k-points) and 42 s (bands at 47 k-points) on 16 vCPUs (AMD EPYC).", "HSE06 single point with band energies, 2 runs (48 atoms): 42 s (30 k-points, bands at 8 k-points) and 60 s (6 k-points, bands at 2 k-points, cell with vacuum) on 32 vCPUs.", "Together these used 2.8 vCPU-hours."]}}